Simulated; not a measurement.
{"series": "Loss of NMe2 from Hf(NMe2)ₙ(NH2)₄₋ₙ as a radical, in the gas", "what_changes": "the number of NMe2 ligands, n", "about": "These values are gathered from the members' own records, and the series may have further members that aren't given here. A pair of members is compared in the methods that have both. The methods disagree on it if two put it in opposite orders, each by more than any stated margin, and it's otherwise too close to tell if one is within that margin. Signs are counted likewise. A percentage is null where the mean size is within the margin. Agreement between methods doesn't show that they're right.", "quantities": [{"quantity": "the reaction's enthalpy at 298 K, in kJ/mol", "methods_and_checks": ["Single points, in Gaussian bases, on PBE0-D3(BJ) structures, with shared vibrational and spin–orbit terms. CCSD(T) is in a triple-zeta basis, with MP2's correction to quadruple zeta. A member may never have been made. The check that follows covers only the members that are marked as within it. On 30 measured transition metals' bond enthalpies (nearly all to F, Cl or methyl, and none of them to Zr or Hf), ωB97M-V is off by a mean of 18 kJ/mol (4.8%), and passes the marks that were set beforehand."], "members": [{"member": "Hf(NH2)3(NMe2)", "note": "In PBE0-D3(BJ), Hf(NH2)3(NMe2) keeps 1 stray imaginary mode, of up to 50i cm⁻¹, which pushing the atoms that way didn't remove.", "ωB97M-V": 387.2, "PBE0-D3(BJ)": 368.1, "r²SCAN-D4": 359.4, "ωB97M(2)": 393.9, "CCSD(T)": 393.2}, {"member": "Hf(NH2)2(NMe2)2", "ωB97M-V": 388.7, "PBE0-D3(BJ)": 368.6, "r²SCAN-D4": 359.6, "ωB97M(2)": 394.1, "CCSD(T)": 393.2}, {"member": "Hf(NH2)(NMe2)3", "ωB97M-V": 390.1, "PBE0-D3(BJ)": 369.4, "r²SCAN-D4": 359.5, "ωB97M(2)": 394.5, "CCSD(T)": 392.7}, {"member": "Hf(NMe2)4", "ωB97M-V": 394.5, "PBE0-D3(BJ)": 374.2, "r²SCAN-D4": 362.5, "ωB97M(2)": 398.0, "CCSD(T)": 396.3}], "agreement": {"margin": 4.0, "all methods": {"on_each_member's_sign": {"agree": 4, "disagree": 0}, "on_each_pair's_order": {"agree": 0, "disagree": 0, "too_close_to_tell": 6}}, "PBE0-D3(BJ) against ωB97M-V": {"on_each_member's_sign": {"agree": 4, "disagree": 0}, "on_each_pair's_order": {"agree": 3, "disagree": 0, "too_close_to_tell": 3}, "mean_difference": -20.0, "mean_absolute_difference_as_percent_of_the_mean_size": 5.1, "mean_absolute_difference_in_changes_between_members_as_percent_of_their_mean_size": null}, "r²SCAN-D4 against ωB97M-V": {"on_each_member's_sign": {"agree": 4, "disagree": 0}, "on_each_pair's_order": {"agree": 0, "disagree": 0, "too_close_to_tell": 6}, "mean_difference": -29.9, "mean_absolute_difference_as_percent_of_the_mean_size": 7.7, "mean_absolute_difference_in_changes_between_members_as_percent_of_their_mean_size": null}, "ωB97M(2) against ωB97M-V": {"on_each_member's_sign": {"agree": 4, "disagree": 0}, "on_each_pair's_order": {"agree": 1, "disagree": 0, "too_close_to_tell": 5}, "mean_difference": 5.0, "mean_absolute_difference_as_percent_of_the_mean_size": 1.3, "mean_absolute_difference_in_changes_between_members_as_percent_of_their_mean_size": null}, "CCSD(T) against ωB97M-V": {"on_each_member's_sign": {"agree": 4, "disagree": 0}, "on_each_pair's_order": {"agree": 0, "disagree": 0, "too_close_to_tell": 6}, "mean_difference": 3.72, "mean_absolute_difference_as_percent_of_the_mean_size": 1.0, "mean_absolute_difference_in_changes_between_members_as_percent_of_their_mean_size": null}}}, {"quantity": "the length of the bond that breaks, in Å", "methods_and_checks": ["Relaxed in PBE0-D3(BJ), in the DFT code. On 33 measured gas-phase bond lengths, PBE0-D3(BJ) is off by a mean of 0.009 Å (0.5%), and passes the marks that were set beforehand."], "members": [{"member": "Hf(NH2)3(NMe2)", "PBE0-D3(BJ)": 2.018}, {"member": "Hf(NH2)2(NMe2)2", "PBE0-D3(BJ)": 2.031}, {"member": "Hf(NH2)(NMe2)3", "PBE0-D3(BJ)": 2.036}, {"member": "Hf(NMe2)4", "PBE0-D3(BJ)": 2.037}]}]}